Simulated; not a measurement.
{"formula": "BAs", "crystal": "BAs", "space_group": "F-43m", "property": "how much a point defect lowers the lattice thermal conductivity", "of": {"defect": "Ni on B's site", "site": "4a (0, 0, 0)", "charge": 0, "unpaired_electrons": 1, "masses_amu": {"Ni": 58.7, "B": 10.8}, "1e20_per_cm3_as_percent_of_the_atoms": 0.14}, "method": {"programs": "VASP 6.6.1, with our own scripts for the relaxations and force constants", "steps": ["The defect's spin and starting structure were taken from a separate search of ours in VASP, among several structures. By that search's energies in r²SCAN, set against HSE06's band edges, this is its stable charge for Fermi levels from 0.34 to 0.88 eV above the valence-band top, in a gap of 1.83 eV.", "The aim was to relax it in r²SCAN in supercells of 64 and 216 sites, and in HSE06 and PBEsol in 64, and to take its force constants from moving the nearby atoms by ±0.02 Å, for its scattering of phonons. The runs have a cutoff of 420 eV and one k-point, away from Γ, but for r²SCAN's relaxation in the small supercell, which has 4 symmetric ones."], "sites_in_the_supercells": {"small": 64, "large": 216}}, "no_result": "Relaxed in r²SCAN, in the small supercell with 4 symmetric k-points, its highest filled level lies only 0.09 eV below the lowest empty one of that spin. Its vibrations would then mix those levels, which force constants don't describe.", "structure": {"host": {"cell_in_Å": {"r²SCAN": {"a": 4.787}, "HSE06": {"a": 4.768}, "PBEsol": {"a": 4.778}}, "sites_in_r²SCAN": [["B", "4a", 0.0, 0.0, 0.0], ["As", "4c", 0.25, 0.25, 0.25]], "starting_structure": "a measured one from the Crystallography Open Database"}}, "run_times": ["r²SCAN relaxation in VASP (64 atoms): 1,086 s on 32 vCPUs (AMD EPYC)."]}